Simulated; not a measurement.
{"material": "Lu2ReC2", "space_group": "Pnma (62)", "method": "Plane-wave PAW DFT in our DFT code, on a perfect, fully ordered crystal, which may really be disordered, or stable only at another pressure or temperature. The main method, r²SCAN, relaxed it at 0 K within its space group, and searched its primitive cell for a lower electronic or magnetic state. Its Fermi surface is in r²SCAN, PBEsol, LAK (the meta-GGA of Lebeda, Aschebrock and Kümmel), HSE06 and r²SCAN with spin–orbit coupling, all from that structure and any moments, with no further search. Spin–orbit coupling is left out unless it's named. The interpolated bands were cut into sheets at a row of energies, for a thermal mean at 295 K, and Chambers's formula was summed over the electrons' semiclassical orbits on them, without magnetic breakdown. Except in any section on phonons, the scattering isn't calculated. Every state is assumed to have either the same mean free path λ or the same relaxation time, whose size then cancels from the weak-field Hall coefficient. In r²SCAN, PBEsol, LAK, HSE06 and r²SCAN with spin–orbit coupling the sheets are the program's coarser ones, since the run with the usual ones failed. The Hall tensors for assumed scattering in r²SCAN, PBEsol, LAK, HSE06 and r²SCAN with spin–orbit coupling, at 295 K, and any bands' parts of them, come instead from further runs, in which our own code summed the weak-field limit of Chambers's formula over the sheets' triangles, with no orbits. Those sheets were cut at the usual accuracy, though in r²SCAN, PBEsol, LAK, HSE06 and r²SCAN with spin–orbit coupling without the program's optional refinement.", "definitions": "The Hall tensor R is that of E = (R B) × J, and is negative for electrons. Its mean is a third of its trace. The Hall density is 1/|eR|, from that mean, and counts the carriers only for a single round pocket. ρλ is the resistivity times an equal path, and its mean is that of the mean conductivity. The Hall mobility is the size of the mean R over the mean resistivity, so in an anisotropic metal it mixes directions. It's left out where the anisotropy is extreme, or puts it above the mobility for every choice of axes. The ballistic conductance is per area of the named plane. x lies along a, y in the plane of a and b, and z at right angles to both.", "tests": "Our tests, as shares of a Hall tensor's largest component (or of 0.5e-10 m³/C, if that is more), for assumed scattering: in the main method, finer meshes and sheets moved about 4,000 metals' tensors at 0 K by a median 0.3%, about one in 100 by over 10%, and the worst by 56%. Our own sum over the triangles stands in for the orbits where the usual sheets failed, where ρλ differs over tenfold between directions, or where the tensors at 0 and 295 K lie very far apart. In PBEsol, VASP with BoltzTraP2 repeated 131 cells of up to 8 atoms within a median 2.5% for equal paths and 5% for equal times, though a tenth were over about 20% off, and the worst 73%. The finer settings moved the mean transverse magnetoresistance at 100 T nm by a median 0.3% of itself and up to 20%, where it's over 0.001%. HSE06's k-mesh is twice as coarse as the others', and neither it nor the phonons' meshes were tested.", "lab_check": "Our Hall coefficients missed their lab check, which was fixed beforehand for equal paths. In 15 nonmagnetic compounds at room temperature, two of them silicides and none an aluminide, the main method's differed from the measured ones by a median 59%, with one sign wrong, and 5 of 14 elements' signs were wrong too. For equal times the compounds' differed by 57%, with no sign wrong. With the phonons' own scattering they differed by 39%, with no sign wrong, in the 14 that gave a value. Most of the measurements are of films or were read off figures, and three doubtful ones were left out. Other studies of three of our worst misses, which we looked for only afterwards, differ from those used by up to tenfold and lie nearer to ours, so these figures may overstate our errors up to twofold.", "with_the_phonons'_scattering": "Its phonons weren't calculated, so its stability is unchecked too.", "Hall_coefficient_at_295_K_for_assumed_scattering_1e-10_m3_C": {"r²SCAN": {"equal_mean_free_paths": {"field along a": -1.96, "field along b": 13.1, "field along c": -0.408, "mean": 3.59}, "equal_relaxation_times": {"field along a": -4.83, "field along b": 11.1, "field along c": -5.09, "mean": 0.4}}, "PBEsol": {"equal_mean_free_paths": {"field along a": -3.08, "field along b": 14.2, "field along c": -1.78, "mean": 3.11}, "equal_relaxation_times": {"field along a": -6.71, "field along b": 12.1, "field along c": -6.37, "mean": -0.322}}, "LAK": {"equal_mean_free_paths": {"field along a": -1.62, "field along b": 12.5, "field along c": 0.112, "mean": 3.67}, "equal_relaxation_times": {"field along a": -3.8, "field along b": 10.5, "field along c": -4.47, "mean": 0.751}}, "HSE06": {"equal_mean_free_paths": {"field along a": -2.48, "field along b": 14.0, "field along c": -0.908, "mean": 3.55}, "equal_relaxation_times": {"field along a": -3.03, "field along b": 14.5, "field along c": -4.71, "mean": 2.26}}, "r²SCAN with spin–orbit coupling": {"equal_mean_free_paths": {"field along a": -2.67, "field along b": 14.8, "field along c": -0.731, "mean": 3.81}, "equal_relaxation_times": {"field along a": -2.57, "field along b": 13.2, "field along c": -4.03, "mean": 2.21}}}, "its_mean_for_equal_paths": {"sign": "All 5 methods with a value have it positive, though they share that assumption.", "range_across_methods_1e-10_m3_C": 0.7, "as_percent_of_their_mean_size": 20.0, "equal_times_give_the_opposite_sign_in": ["PBEsol"]}, "from_that_mean": {"r²SCAN": {"sign": "as of holes", "Hall_density_1e22_per_cm3": 1.74, "Hall_density_per_atom": 0.267, "Hall_mobility_for_each_nm_of_path_cm2_V_s": 1.45}, "LAK": {"sign": "as of holes", "Hall_density_1e22_per_cm3": 1.7, "Hall_density_per_atom": 0.262, "Hall_mobility_for_each_nm_of_path_cm2_V_s": 1.48}, "HSE06": {"sign": "as of holes", "Hall_density_1e22_per_cm3": 1.76, "Hall_density_per_atom": 0.27, "Hall_mobility_for_each_nm_of_path_cm2_V_s": 1.37}, "r²SCAN with spin–orbit coupling": {"sign": "as of holes", "Hall_density_1e22_per_cm3": 1.64, "Hall_density_per_atom": 0.252, "Hall_mobility_for_each_nm_of_path_cm2_V_s": 1.44}}, "by_band_in_r²SCAN_for_equal_paths": {"about": "The bands near the Fermi level, upwards in energy, but for those with next to no part. Two that a screw axis sticks together on a face of the zone count as one.", "bands": [{"percent_of_the_conductivity": 52.1, "part_of_the_mean_Hall_coefficient_1e-10_m3_C": 5.79}, {"percent_of_the_conductivity": 47.9, "part_of_the_mean_Hall_coefficient_1e-10_m3_C": -2.19}]}, "magnetoresistance": {"about": "The rise of the resistivity in a field, in % and to no finer than 0.001, for equal paths. It depends only on the field times the path. A mean is over fields and currents along x, y and z. These values have no lab check.", "transverse_mean": {"r²SCAN": {"100 T nm": 1.3, "1000 T nm": 35.0}, "PBEsol": {"100 T nm": 1.7, "1000 T nm": 40.0}, "LAK": {"100 T nm": 1.2, "1000 T nm": 33.0}, "HSE06": {"100 T nm": 1.2, "1000 T nm": 34.0}, "r²SCAN with spin–orbit coupling": {"100 T nm": 2.0, "1000 T nm": 45.0}}, "longitudinal_mean": {"r²SCAN": {"100 T nm": 0.67, "1000 T nm": 18.0}, "PBEsol": {"100 T nm": 0.9, "1000 T nm": 21.0}, "LAK": {"100 T nm": 0.57, "1000 T nm": 16.0}, "HSE06": {"100 T nm": 0.52, "1000 T nm": 15.0}, "r²SCAN with spin–orbit coupling": {"100 T nm": 0.45, "1000 T nm": 11.0}}, "in_r²SCAN_at_100_T_nm": {"field along x": {"current along x": 0.79, "current along y": 0.82, "current along z": 1.4}, "field along y": {"current along x": 0.54, "current along y": 0.21, "current along z": 0.68}, "field along z": {"current along x": 3.0, "current along y": 1.7, "current along z": 1.0}}}, "Fermi_surface": {"r²SCAN": {"rho_lambda_1e-16_ohm_m2": {"along a": 23.2, "along b": 21.0, "along c": 33.0, "mean": 24.8}, "mean_speed_1e5_m_s": 4.16, "ballistic_conductance_1e15_S_m2": {"(001)": 0.24, "(100)": 0.316, "(010)": 0.315, "(110)": 0.331, "(101)": 0.285, "(011)": 0.323, "(111)": 0.32}}, "PBEsol": {"rho_lambda_1e-16_ohm_m2": {"along a": 22.8, "along b": 22.7, "along c": 30.9, "mean": 24.9}, "mean_speed_1e5_m_s": 3.72, "ballistic_conductance_1e15_S_m2": {"(001)": 0.25, "(100)": 0.32, "(010)": 0.301, "(110)": 0.321, "(101)": 0.291, "(011)": 0.311, "(111)": 0.313}}, "LAK": {"rho_lambda_1e-16_ohm_m2": {"along a": 23.8, "along b": 20.5, "along c": 32.8, "mean": 24.7}, "mean_speed_1e5_m_s": 4.38, "ballistic_conductance_1e15_S_m2": {"(001)": 0.239, "(100)": 0.31, "(010)": 0.319, "(110)": 0.333, "(101)": 0.28, "(011)": 0.328, "(111)": 0.322}}, "HSE06": {"rho_lambda_1e-16_ohm_m2": {"along a": 22.2, "along b": 21.8, "along c": 40.3, "mean": 25.9}, "mean_speed_1e5_m_s": 5.14, "ballistic_conductance_1e15_S_m2": {"(001)": 0.206, "(100)": 0.313, "(010)": 0.301, "(110)": 0.325, "(101)": 0.278, "(011)": 0.305, "(111)": 0.311}}, "r²SCAN with spin–orbit coupling": {"rho_lambda_1e-16_ohm_m2": {"along a": 26.7, "along b": 21.5, "along c": 34.1, "mean": 26.5}, "mean_speed_1e5_m_s": 3.76, "ballistic_conductance_1e15_S_m2": {"(001)": 0.227, "(100)": 0.283, "(010)": 0.301, "(110)": 0.311, "(101)": 0.259, "(011)": 0.31, "(111)": 0.302}}}, "at_0_K": {"Hall_coefficient_1e-10_m3_C": {"r²SCAN": {"equal_mean_free_paths": {"field along a": -1.86, "field along b": 13.0, "field along c": 0.04, "mean": 3.74}, "equal_relaxation_times": {"field along a": -4.83, "field along b": 10.9, "field along c": -4.98, "mean": 0.355}}}, "largest_change_of_a_component_with_finer_meshes_and_sheets_in_r²SCAN": {"equal_mean_free_paths": {"1e-10_m3_C": 0.016, "percent_of_the_largest_component": 0.1}, "equal_relaxation_times": {"1e-10_m3_C": 0.026, "percent_of_the_largest_component": 0.2}}}, "copper_calculated_likewise": {"Hall_coefficient_at_295_K_1e-10_m3_C": {"with_the_phonons'_scattering": {"r²SCAN": -0.399, "PBEsol": -0.389, "RPBE": -0.477}, "equal_mean_free_paths": {"r²SCAN": -0.357, "PBEsol": -0.358, "LAK": -0.35, "HSE06": -0.375}, "equal_relaxation_times": {"r²SCAN": -0.452, "PBEsol": -0.453, "LAK": -0.444, "HSE06": -0.472}}, "transverse_magnetoresistance_at_100_T_nm_percent": {"r²SCAN": 0.027, "PBEsol": 0.027, "LAK": 0.027, "HSE06": 0.028}}, "structure_in_r²SCAN": {"conventional_cell": {"lengths_A": [6.4401, 4.9591, 9.6209], "angles_deg": [90.0, 90.0, 90.0]}, "primitive_vectors_A": [[6.4401, 0.0, 0.0], [0.0, 4.9591, 0.0], [0.0, 0.0, 9.6209]], "fractional_sites": [["Lu", 0.0371, 0.25, 0.217], ["Lu", 0.4629, 0.75, 0.717], ["Lu", 0.9629, 0.75, 0.783], ["Lu", 0.5371, 0.25, 0.283], ["Lu", 0.1753, 0.25, 0.5583], ["Lu", 0.3247, 0.75, 0.0583], ["Lu", 0.8247, 0.75, 0.4417], ["Lu", 0.6753, 0.25, 0.9417], ["Re", 0.2143, 0.25, 0.8707], ["Re", 0.2857, 0.75, 0.3707], ["Re", 0.7857, 0.75, 0.1293], ["Re", 0.7143, 0.25, 0.6293], ["C", 0.3282, 0.25, 0.055], ["C", 0.1718, 0.75, 0.555], ["C", 0.6718, 0.75, 0.945], ["C", 0.8282, 0.25, 0.445], ["C", 0.4457, 0.25, 0.741], ["C", 0.0543, 0.75, 0.241], ["C", 0.5543, 0.75, 0.259], ["C", 0.9457, 0.25, 0.759]]}, "run_times": ["r²SCAN relaxation of the crystal, with a search for lower electronic states, in our DFT code (20 atoms): 973 s on 32 vCPUs (AMD EPYC 9755).", "r²SCAN Fermi sheets at 295 K, with their orbits in a magnetic field, in our DFT code, in which at least one calculation stopped for want of memory: 650 s on 16 vCPUs (Intel Xeon).", "r²SCAN Fermi sheets at 295 K, with their orbits in a magnetic field, in our DFT code (20 atoms): 106 s on 16 vCPUs (AMD EPYC).", "r²SCAN Fermi sheets at 0 K, with their orbits in a magnetic field, in our DFT code, 2 runs (20 atoms): 90 to 115 s each on 16 vCPUs (AMD EPYC).", "PBEsol Fermi sheets at 295 K, with their orbits in a magnetic field, in our DFT code, in which at least one calculation stopped for want of memory: 245 s on 16 vCPUs (AMD EPYC).", "PBEsol Fermi sheets at 295 K, with their orbits in a magnetic field, in our DFT code (20 atoms): 265 s on 16 vCPUs (Intel Xeon).", "LAK Fermi sheets at 295 K, with their orbits in a magnetic field, in our DFT code, in which at least one calculation stopped for want of memory: 718 s on 16 vCPUs (Intel Xeon).", "LAK Fermi sheets at 295 K, with their orbits in a magnetic field, in our DFT code (20 atoms): 89 s on 16 vCPUs (AMD EPYC).", "HSE06 Fermi sheets at 295 K, with their orbits in a magnetic field, in our DFT code, in which at least one calculation stopped for want of memory: 1,358 s on 16 vCPUs (Intel Xeon).", "HSE06 Fermi sheets at 295 K, with their orbits in a magnetic field, in our DFT code (20 atoms): 250 s on 16 vCPUs (AMD EPYC 9755).", "r²SCAN with spin–orbit coupling Fermi sheets at 295 K, with their orbits in a magnetic field, in our DFT code, in which at least one calculation stopped for want of memory: 1,174 s on 16 vCPUs (Intel Xeon).", "r²SCAN with spin–orbit coupling Fermi sheets at 295 K, with their orbits in a magnetic field, in our DFT code (20 atoms): 229 s on 16 vCPUs (Intel Xeon).", "r²SCAN Fermi sheets at 295 K, for the sum over their triangles, in our DFT code (20 atoms): 63 s on 16 vCPUs (AMD EPYC).", "PBEsol Fermi sheets at 295 K, for the sum over their triangles, in our DFT code (20 atoms): 114 s on 16 vCPUs (Intel Xeon).", "LAK Fermi sheets at 295 K, for the sum over their triangles, in our DFT code (20 atoms): 115 s on 16 vCPUs (Intel Xeon).", "HSE06 Fermi sheets at 295 K, for the sum over their triangles, in our DFT code (20 atoms): 260 s on 16 vCPUs (AMD EPYC).", "r²SCAN with spin–orbit coupling Fermi sheets at 295 K, for the sum over their triangles, in our DFT code (20 atoms): 237 s on 16 vCPUs (AMD EPYC)."]}